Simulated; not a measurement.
{"formula": "Mn5Rh", "space_group": "Amm2", "property": "magnetic ground state among collinear orders", "method": {"name": "r²SCAN", "program": "dft", "known_error": "On metals of V to Ni other than oxides and halides in our tests, it told rightly whether a magnet has a net moment or is an antiferromagnet in 82 of 96, made strong magnets' net moments 14% too large on average, and gave moments to 13 of 22 that have no magnetic order. Its competing phases and elements may have used any of our builds. Put on one zero, their energies agreed within 0.13 meV per atom in nine of ten, but about one magnetic run in fifty ended in another state."}, "notes": ["The moments are spins alone, and a site's is that within a sphere whose radius is about 0.4 of its atom's shortest bond.", "A label such as Mn3 counts that element's sites, in the structure's order.", "Plain r²SCAN's moments in the antiferromagnetic metals that we tested were about right where the measured ones are large, but 1 to 2 μB too high where those are about 2 μB or less. Plain r²SCAN also gives moments, small or large, to many metals that have no magnetic order.", "r²SCAN's large moments on Mn made several metals' volumes over 5% too large in our tests."], "caution": "Some of these results are doubtful; see the notes after them.", "values": {"magnetic_order": "antiferromagnetic", "kind_of_order_is_decided_in_this_method": true, "net_moment_μB_per_formula_unit": 0.0, "site_moments_μB": {"Mn3": [3.75, -3.75], "Mn1": [3.72, -3.72], "Mn2": [3.69, -3.69], "Rh": [0.31, -0.31]}, "list_of_orders": [{"order": "the ground state's order (spins opposed in 2/3 of the Mn–Mn pairs at 2.70 Å, 2/3 at 2.75 Å and 2/3 at 2.79 Å)", "energy_meV_per_magnetic_atom": -125}, {"order": "spins opposed in half of the Mn–Mn pairs at 2.70 Å, 2/3 at 2.75 Å and all at 2.79 Å", "energy_meV_per_magnetic_atom": -108}, {"order": "spins opposed in half of the Mn–Mn pairs at 2.70 Å, none at 2.75 Å and all at 2.79 Å", "energy_meV_per_magnetic_atom": -70}, {"order": "spins opposed in 2/3 of the Mn–Mn pairs at 2.70 Å, 2/3 at 2.75 Å and none at 2.79 Å", "energy_meV_per_magnetic_atom": -55}, {"order": "spins opposed in all of the Mn–Mn pairs at 2.70 Å, none at 2.75 Å and none at 2.79 Å", "energy_meV_per_magnetic_atom": 0}]}, "structure": {"cell": {"a": 4.436, "b": 8.377, "c": 4.603}, "sites": [["Mn", "2a", 0, 0, 0], ["Mn", "4d", 0, 0.1661, 0.4726], ["Mn", "4e", 0.5, 0.1701, 0.86], ["Rh", "2b", 0.5, 0, 0.3638]], "relaxed_in": "r²SCAN", "starting_structure": "a guess, made by putting other elements into a known structure and scaling its cell"}, "ground_state": {"method": "r²SCAN", "program": "dft", "energy_above_hull_meV_per_atom": 37}, "notes_on_the_results": {"notes": ["By their coarse meshes of k-points, the list's energies can be several meV off.", "The crystal's relaxation began in space group P-62m with 6 atoms in the primitive cell, and didn't keep that symmetry.", "Another structure of this formula, one from Alexandria in space group Cmmm, lies 15 meV per atom below the crystal.", "Spins are opposed in all of the Mn1–Mn2 pairs at 2.58 Å and in all of the Mn2–Mn3 pairs at 2.66 Å. The spins form alternating (010) layers, 1.4 Å apart. In the usual hexagonal axes of the undistorted crystal, they are (100) layers.", "This is the lowest state found from 15 collinear starts. The list's distances and energies, per Mn, are from rougher runs with fewer k-points, on the structure relaxed from parallel spins. With the two compared states relaxed and with the full k-points, this state lies 166 meV per Mn below the state that parallel spins led to. Some spins of a parallel start turned over by themselves, so there is no relaxed parallel state to compare with. The list leaves out further states, from −26 up."]}}